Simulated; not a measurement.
{"formula": "Na2MgPaTe4", "space_group": "P2/m", "property": "Bader charges", "method": {"name": "r²SCAN+rVV10, with Bader's analysis of the density", "program": "our DFT code", "known_error": "In our tests on over 100 crystals, our DFT code's and VASP's mean charges of an element differed by 0.01 e in the median, and by about 0.3 e at most, in perchlorates, where our DFT code's match a calculation with all the electrons."}, "notes": ["Sites are numbered by element in the order of the structure's list, and are given only where an element's atoms differ by 0.05 e or more.", "A Bader charge is not an oxidation state: in a salt it's usually smaller, and in an alloy it also counts how the atoms share the space.", "Our own script averages the atoms' charges, and gives any maximum of the density on a bond between two like atoms of a non-metal or metalloid to those atoms.", "The remaining notes are on the crystal's structure and ground state.", "A partly filled 5f shell has several states in r²SCAN, and a calculation can end in one that is up to 0.1 eV per atom above the lowest, with another gap and another ranking of the magnetic orders.", "Spin–orbit coupling, which is left out, splits the 5f bands of protactinium, and may change the band gap markedly.", "With moments on an open 5f shell, the gap in r²SCAN+rVV10 was typically one to two thirds of HSE06's in our tests, both without spin–orbit coupling, which may narrow them.", "r²SCAN+rVV10 can choose the wrong magnetic order, or give one to a crystal that really has none."], "caution": "The crystal's structure or ground state is in some doubt; see the notes after the results.", "values": {"mean_charges_e": {"Na": 0.85, "Mg": 1.65, "Pa": 1.93, "Te": -1.32}, "charges_of_unlike_sites_e": {"Te1": -1.38, "Te2": -1.26}, "mean_basin_volumes_Å3": {"Na": 10.1, "Mg": 7.1, "Pa": 23.1, "Te": 48.7}}, "structure": {"cell": {"a": 7.515, "b": 4.404, "c": 7.837, "beta": 108.95}, "sites": [["Na", "1a", 0, 0, 0], ["Na", "1e", 0.5, 0.5, 0], ["Mg", "1f", 0, 0.5, 0.5], ["Pa", "1g", 0.5, 0, 0.5], ["Te", "2m", 0.2344, 0, 0.7249], ["Te", "2n", 0.2503, 0.5, 0.2614]], "relaxed_in": "r²SCAN+rVV10", "starting_structure": "a calculated one from the Alexandria database"}, "ground_state": {"method": "r²SCAN+rVV10", "program": "our DFT code", "energy_above_hull_meV_per_atom": null, "magnetic_order": "antiferromagnetic"}, "notes_on_the_results": {"notes": ["The remaining notes are on the crystal's structure and ground state.", "The ground state's moments on protactinium are the spins alone, without the orbital moments that spin–orbit coupling brings. The real moments on protactinium, and their order, may be quite different, or they may vanish.", "The f electrons can settle in several states here, and a plain start needn't reach the lowest. So after a first relaxation and search of the magnetic orders, our DFT code searched for it, on coarse settings and with no symmetry imposed. The r²SCAN+rVV10 structure and order were then found again, starting from that search's orbitals. A lower state may still exist, as in a larger cell. The crystal isn't compared with competing phases, since their orbitals weren't searched in that way. The ground state wasn't run with spin–orbit coupling, since such a run can't be started from chosen orbitals here."]}, "run_times": {"this_property": ["Our DFT code, r²SCAN+rVV10 single point with Bader charges (16 atoms, 90 k-points, spin-polarised): 5.7 min on 4 vCPUs (Intel Xeon)."]}}